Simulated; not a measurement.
{"formula": "Cs3Ag2F9", "space_group": "P-3m1", "property": "electric field gradients and quadrupole couplings", "method": {"name": "r²SCAN", "program": "dft", "known_error": "In our tests on 74 crystals, none a known magnet or with a U, 83 quadrupole couplings lay typically 10% from the measured ones, but small ones can be far off, and in four salts with nearly degenerate d orbitals Fe's Mössbauer splittings were mostly 1.6 to 3 times too large."}, "notes": ["The gradients are for atoms at rest. Vzz is the tensor's principal value of largest size. A coupling is the size of eQVzz/h, for the isotope's tabulated quadrupole moment Q (Stone, IAEA, INDC(NDS)-0833, 2021). A site's number counts its element's sites in the structure's order.", "The gradients are those of the magnetic state, whose order, uneven filling of the orbitals or slight distortion can give a site a gradient or an asymmetry that the structure's symmetry forbids. Where it makes a site's atoms differ, the largest is given. An NQR line leaves out the hyperfine field of that order, which would split it.", "The remaining notes are on the crystal's structure and ground state.", "r²SCAN can choose the wrong magnetic order, or give one to a crystal that really has none."], "caution": "The crystal's structure or ground state is in some doubt; see the notes after the results.", "structure": {"cell": {"a": 6.258, "c": 7.91}, "sites": [["Cs", "1a", 0, 0, 0], ["Cs", "2d", "1/3", "2/3", 0.3618], ["Ag", "2d", "1/3", "2/3", 0.8529], ["F", "3e", 0.5, 0, 0], ["F", "6i", 0.1811, 0.8189, 0.7032]], "relaxed_in": "r²SCAN", "starting_structure": "a calculated one from the Alexandria database"}, "values": {"sites": {"Cs1": {"Vzz_1e21_V_per_m2": -5.5, "asymmetry": 0.0, "Vzz_axis": "along c", "isotope": "133Cs", "quadrupole_coupling_size_MHz": 0.456, "highest_NQR_line_MHz": 0.098}, "Cs2": {"Vzz_1e21_V_per_m2": 3.18, "asymmetry": 0.0, "Vzz_axis": "along c", "isotope": "133Cs", "quadrupole_coupling_size_MHz": 0.264, "highest_NQR_line_MHz": 0.057}, "Ag": {"Vzz_1e21_V_per_m2": 0.36, "asymmetry": 0.0}, "F1": {"Vzz_1e21_V_per_m2": 19.0, "asymmetry": 0.02}, "F2": {"Vzz_1e21_V_per_m2": 18.4, "asymmetry": 0.0}}}, "ground_state": {"method": "r²SCAN", "program": "dft", "energy_above_hull_meV_per_atom": 25, "magnetic_order": "antiferromagnetic"}, "notes_on_the_results": {"notes": ["The remaining notes are on the crystal's structure and ground state.", "Without a U, the gap in r²SCAN of a compound with moments on an open d shell can be several times too narrow."]}, "run_times": {"this_property": ["r²SCAN single point with electric field gradients (14 atoms, 144 k-points, spin-polarised): 36 s on 4 vCPUs (AMD EPYC)."]}}